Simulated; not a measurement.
{"formula": "FeRh2Pt", "space_group": "Pmm2", "property": "optical response and colour of a metal", "method": {"name": "r²SCAN", "program": "dft", "known_error": "In our tests on 21 metals, its reflectance near 633 nm missed the measured one by 4 percentage points in the median, but by 19 to 28 in copper, TiN and AuAl₂, and in an earlier test by 38 in VN."}, "notes": ["The spectrum is that of independent particles, without local fields or spin–orbit coupling. The free electrons' damping isn't calculated, but taken as 0.1 eV. The transitions between bands are smeared by 0.1 eV, and their lifetimes, which would smooth peaks and dips, are left out.", "A reflectance is a flat surface's at normal incidence, and the colour is that of its mirror reflection in daylight. They and ε are means over polarisations. The film is free-standing and has that mean ε, and the sunlight is AM1.5G. The sphere is far smaller than the wavelength, and a value for a range is a mean over photon energy.", "These are the figures of the magnetic order that is given, and can change much with that order. The plasma energy and colour can be far off if the moments are false.", "The lowest plasmon is taken as the first energy at which ε₁ rises through zero with an ε₂ under 2, or under 5 if that zero is sharp.", "The remaining notes are on the crystal's structure and ground state.", "r²SCAN puts the magnetic metals Cr, Fe and Co too low in energy beside many of their compounds, so one that has been made can seem unstable, most of all where that element is among its competing phases.", "r²SCAN can give a metal moments that are too large, or that the real one lacks, and can choose the wrong order."], "values": {"unscreened_plasma_energy_of_free_electrons_eV": 4.81, "least_unscreened_plasma_energy_over_polarisations_eV": 4.04, "polarisation_of_plasmon_and_onset": "along a", "lowest_plasmon_eV": null, "interband_onset_eV": null, "reflectance_percent": {"450 nm": 72, "550 nm": 72, "633 nm": 73, "650 nm": 73}, "permittivity_at_633_nm": {"ε1": -18, "ε2": 39}, "interband_ε2": {"0.5 eV": 125, "0.75 eV": 84, "1 eV": 66, "1.25 eV": 65, "1.5 eV": 57, "2 eV": 37, "3 eV": 15, "5 eV": 5.3}, "plasmonic_quality_−ε1/ε2_at_633_nm": 0.47, "colour_CIELAB": {"L*": 88, "a*": 1, "b*": 0, "C*": 1}, "sunlight_absorbed_by_an_opaque_piece_percent": 27, "daylight_through_a_10_nm_film_percent": 11, "width_of_hyperbolic_range_eV": 0.0, "absorption_of_a_small_sphere_in_water_um2_per_um3": {"400 to 700 nm": 8.3, "700 to 1350 nm": 2.4}, "mean_interband_ε2_from_800_to_2500_nm": 75}, "structure": {"cell": {"a": 2.722, "b": 3.769, "c": 5.422}, "sites": [["Fe", "1a", 0, 0, 0], ["Rh", "1a", 0, 0, 0.4857], ["Rh", "1d", 0.5, 0.5, 0.2495], ["Pt", "1d", 0.5, 0.5, 0.7522]], "relaxed_in": "r²SCAN", "starting_structure": "a calculated one from the Alexandria database"}, "ground_state": {"method": "r²SCAN", "program": "dft", "energy_above_hull_meV_per_atom": 86, "magnetic_order": "ferromagnetic"}, "notes_on_the_results": {"notes": ["The free electrons' plasma energy is 4.81 eV (5.8 along a, 4.0 along b and 4.4 along c). The plasmon is given for light polarised along a, where the crystal conducts best. That polarisation's ε₁ first rises through zero at 8.63 eV, but with an ε₂ of 2.3 that is too damped to count as a plasmon. With such a loss a zero counts only if its width is under a fifth of its energy, and this one's width is 2.59 eV. That polarisation has no plasmon up to 24 eV.", "For light polarised along a, the ε₂ of the transitions between bands is already over 1 at 0.3 eV, the lowest energy that is looked at, so no onset is given.", "At 633 nm, depending on the polarisation, it reflects 74% along a, 73% along b and 71% along c, a contrast of 3 points.", "The absorption of a small sphere of it in water has no strong, clear peak between 0.5 and 5 eV, but rises to 93 μm² per μm³ by 5 eV. The sphere's plasmon needs ε₁ near −3.5 and a small ε₂.", "From 0.81 eV to 1.25 eV, ε₁ is negative for one polarisation and positive for another. But to count as hyperbolic it has to be larger in size than ε₂ in both, and no such range is 0.05 eV wide. Within that stretch it comes nearest at 1.04 eV, where ε is −15 + 64i along a, 10 + 75i along b and −16 + 65i along c.", "The remaining notes are on the crystal's structure and ground state.", "The crystal lies 86 meV per atom above another structure of this formula, one from OQMD in space group P4/mmm."]}, "run_times": {"this_property": ["r²SCAN single point with independent-particle optics (4 atoms, 3,744 k-points, 1,872-point k-mesh for the optics, 76 bands, k·p interpolation between the k-points, spin-polarised): 2.7 min on 16 vCPUs (Intel Xeon)."]}}